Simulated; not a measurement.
{"formula": "CuZnF4", "space_group": "Cmmm", "property": "altermagnetism and spin splitting", "method": {"name": "r²SCAN+U (U = 3 eV on Cu)", "program": "dft", "known_error": "Its classing of a given order agreed with a second analysis for all 137 antiferromagnets in our tests, so it is as sure as the calculated order and structure."}, "notes": ["These values belong to the calculated collinear order, which may well not be the real one, and another order would have others.", "The remaining notes are on the crystal's structure and ground state.", "In our tests on five chlorides and bromides, the gap in r²SCAN with a U was up to 1.5 eV too narrow. We have tested no fluoride, whose gap may be several eV too narrow.", "r²SCAN+U can choose the wrong magnetic order, or give one to a crystal that really has none."], "values": {"is_altermagnet": false, "largest_spin_moment_within_a_sphere_μB": 0.82}, "structure": {"cell": {"a": 6.573, "b": 6.41, "c": 3.222}, "sites": [["Cu", "2a", 0, 0, 0], ["Zn", "2c", 0.5, 0, 0.5], ["F", "4h", 0.2018, 0, 0.5], ["F", "4i", 0, 0.2961, 0]], "relaxed_in": "r²SCAN+U (U = 3 eV on Cu)", "starting_structure": "a calculated one from the Open Quantum Materials Database"}, "ground_state": {"method": "r²SCAN+U", "program": "dft", "energy_above_hull_meV_per_atom": 14, "magnetic_order": "antiferromagnetic"}, "notes_on_the_results": {"notes": ["In the calculated order, spins are parallel out to 3.22 Å, and opposed in half of the Cu–Cu pairs at 4.59 Å and in half at 5.61 Å. The real crystal's pattern can be another.", "It isn't an altermagnet, since a translation takes one spin's atoms to the other's, which makes the two spins' bands the same at every k-point. None of the orders that were searched is one."]}}